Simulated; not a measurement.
{"formula": "LiScF4", "space_group": "I4_1/a", "property": "electric field gradients and quadrupole couplings", "method": {"name": "r²SCAN", "program": "dft", "known_error": "In our tests on 74 crystals, 83 quadrupole couplings of various elements lay typically 10% from the measured ones, and within 25% four times in five, though small ones can be far off."}, "notes": ["The gradients are for atoms at rest. Vzz is the tensor's principal value of largest size. A coupling is the size of eQVzz/h, for the isotope's tabulated quadrupole moment Q (Stone, IAEA, INDC(NDS)-0833, 2021).", "The remaining notes are on the crystal's structure and ground state.", "The measured crystal that matches it was made under high pressure, and may be only metastable at normal pressure.", "The gap of a halide in r²SCAN is typically 25 to 35% too narrow, by our tests."], "caution": "Some of these results are doubtful; see the notes after them.", "structure": {"origin_choice": 2, "cell": {"a": 4.971, "c": 10.05}, "sites": [["Li", "4a", 0, 0.25, 0.125], ["Sc", "4b", 0, 0.25, 0.625], ["F", "16f", 0.1761, 0.0379, 0.7949]], "relaxed_in": "r²SCAN", "starting_structure": "a measured one from the Crystallography Open Database"}, "values": {"sites": {"Li": {"Vzz_1e21_V_per_m2": 0.145, "asymmetry": 0.0, "isotope": "7Li", "quadrupole_coupling_size_MHz": 0.14, "highest_NQR_line_MHz": 0.07}, "Sc": {"Vzz_1e21_V_per_m2": 0.072, "asymmetry": 0.0, "Vzz_axis": "along c", "isotope": "45Sc", "quadrupole_coupling_size_MHz": 0.384, "highest_NQR_line_MHz": 0.082}, "F": {"Vzz_1e21_V_per_m2": -4.34, "asymmetry": 0.9}}}, "ground_state": {"method": "r²SCAN", "program": "dft", "energy_above_hull_meV_per_atom": 0, "magnetic_order": "none"}, "notes_on_the_results": {"notes": ["Where the asymmetry is near 1, Vzz's sign and axis say little."]}, "run_times": {"this_property": ["r²SCAN single point with electric field gradients (12 atoms, 432 k-points): 9 s on 4 vCPUs (AMD EPYC)."]}}